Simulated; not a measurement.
{"formula": "Ag2VO2(AsO4)", "space_group": "P-1", "property": "point defect", "of": {"defect": "As on V's site"}, "method": {"name": "HSE06 supercell at one k-point, with the atoms held where r²SCAN left them after a search in PBEsol, and corrected for its size", "program": "VASP 6.6.1, with our DFT code for the band gap and the permittivities, and pydefect 0.10.1 for the correction", "known_error": "This sort of defect wasn't checked systematically, but donors' levels deeper than 0.1 eV were 0.3 eV from measured ones on average, and anion vacancies' 0.5 eV; it binds localised holes less deeply than our study in r²SCAN, by up to 2 eV in the widest gaps."}, "notes": ["Charges from +2 to −2 were calculated, in a supercell of 100 atoms whose images lie 9.8 Å apart. There, at one mean-value k-point, away from Γ, VASP relaxed 16 defect structures with PBEsol, and then, with r²SCAN, the best at each charge that the defect held. A relaxation stops, often at its first step in the second functional, once it is predicted to gain under 4 meV more in the first or 8 meV in the second, and that gain is counted. One that runs out of steps may have up to 50 meV left. The size correction (after Kumagai and Oba) uses a static permittivity of 9 to 27 by axis.", "An electron that might trap itself beside it wasn't sought. Only the nearest neighbours are listed, so longer bonds may be left out.", "In such a compound of V, HSE06's gap may be too wide as well as too narrow, and the levels' depths err with it.", "The remaining notes are on the crystal's structure and ground state.", "r²SCAN puts Cu's and Ag's filled d levels too high, so such a compound's gap is typically 0.8 to 1.5 eV too narrow, and can close."], "caution": "Some of these results are doubtful; see the notes after them.", "structure": {"cell": {"a": 6.424, "b": 6.376, "c": 7.098, "alpha": 92.69, "beta": 115.85, "gamma": 89.47}, "sites": [["Ag", "2i", 0.1098, 0.3851, 0.2106], ["Ag", "2i", 0.3136, 0.5956, 0.6514], ["V", "2i", 0.1196, 0.08, 0.7296], ["As", "2i", 0.3461, 0.8504, 0.1906], ["O", "2i", 0.0022, 0.7952, 0.4999], ["O", "2i", 0.1653, 0.9966, 0.2579], ["O", "2i", 0.2103, 0.2685, 0.9083], ["O", "2i", 0.2259, 0.8114, 0.926], ["O", "2i", 0.3963, 0.6191, 0.3075], ["O", "2i", 0.4075, 0.0053, 0.7201]], "relaxed_in": "r²SCAN", "starting_structure": "a calculated one from the Materials Project"}, "values": {"host_band_gap_eV": 2.91, "stable_charges": null, "transition_levels": [{"charges": "+1/0", "above_valence_band_eV": 0.37, "below_conduction_band_eV": 2.54}, {"charges": "0/-1", "above_valence_band_eV": null, "below_conduction_band_eV": null}]}, "ground_state": {"method": "r²SCAN", "program": "our DFT code", "energy_above_hull_meV_per_atom": 1, "magnetic_order": "none"}, "notes_on_the_results": {"notes": ["VASP then ran HSE06 on four of the defect's structures and on the perfect cell, with the atoms held. Those are the states that were stable in r²SCAN or might become so, and the hybrid hasn't tested any other charge. The valence-band top is the perfect cell's highest level, moved by r²SCAN's step from its k-point to the true top, and the gap of 2.9 eV is HSE06's by our DFT code.", "The study in r²SCAN has these doubts. At a charge of −1, but for the move of the conduction-band bottom to HSE06's, electrons are bound hardly more deeply than in the perfect crystal, if at all, and may lie on the host. So that charge isn't counted. By this method a hole also traps itself in the perfect crystal, by 0.36 eV, so no more than the rest of its depth binds it to the defect. Whether a charge more negative than 0 is stable isn't known, since that turns on an energy that this method can't give. The hybrid ran only on its structures, so a level beside a charge of −1 isn't settled here either.", "As the Fermi level rises through the gap, the defect's charge seems to go from +1 to 0, then −1. (+1/0) lies 0.37 eV above the valence-band top and 2.54 eV below the conduction-band bottom. (0/−1) isn't settled, and came out 1.59 eV above the valence-band top and 1.32 eV below the conduction-band bottom.", "Counting from the valence-band top, the study from r²SCAN's energies, in the same gap, has (+1/0) at 0.66 eV; (0/−1) at 2.08 eV; (−1/−2) at 2.53 eV. That study's energy at a charge of +1 isn't plain r²SCAN's, whose self-interaction tends to spread a carrier. The trapped hole's energy is taken from its orbital, as calculated in the same structure without that carrier. Not all of that study's levels are settled.", "At a charge of 0, it has 6 O at 1.70 to 2.02 Å, where V had 5 O at 1.62 to 2.17 Å. At a charge of −1, with one unpaired electron and 84% of the atoms' spin on one V, it has 6 O at 1.71 to 2.06 Å, where V had 5 O at 1.62 to 2.17 Å. At a charge of +1, with one unpaired electron and 65% of the atoms' spin on one Ag and one O, it has 6 O at 1.74 to 1.98 Å, where V had 5 O at 1.62 to 2.17 Å.", "At a charge of +1, HSE06 leaves a force of 1.4 eV/Å, net of any in the perfect cell, on an atom, so that state might gain up to some tenths of an eV by relaxing. With self-interaction taken out, the study in r²SCAN traps a hole 0.66 eV from the valence-band top, at a charge of +1. Methods can differ by half an eV or more on such a carrier, even on one structure.", "The remaining notes are on the crystal's structure and ground state.", "The crystal's relaxation moved far from the starting structure."]}, "run_times": {"this_property": ["Our DFT code, r²SCAN single point (20 atoms, 36 k-points): 11 s on 4 vCPUs (AMD EPYC).", "Our DFT code, HSE06 single point with band energies (20 atoms, 36 k-points, bands at 8 k-points): 3.4 min on 16 vCPUs (AMD EPYC).", "Our DFT code, r²SCAN single point with band energies (20 atoms, 72 k-points, bands at 4 k-points): 10 s on 16 vCPUs (AMD EPYC).", "Our DFT code, r²SCAN DFPT Γ-point phonons, permittivity and Born charges with their ground state (20 atoms, 72 k-points, further k-points of its own for the field's response): 2.2 min on 16 vCPUs (AMD EPYC).", "Our DFT code, r²SCAN DFPT Γ-point phonons with their ground state (20 atoms, 240 k-points): 4.2 min on 16 vCPUs (AMD EPYC).", "pydefect, finite-size charge corrections, 27 runs: 2 to 11 s each on 4 vCPUs (AMD EPYC), summing to 1.8 min.", "Its runs, timed or not, include those on the perfect crystal, and the semilocal search for the defect's structures."]}}